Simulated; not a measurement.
{"formula": "Ta4AlSiC2", "space_group": "P-6m2", "property": "plasma frequency and Fermi velocity", "method": {"name": "r²SCAN", "program": "The DFT code and BoltzTraP2 26.3.1", "known_error": "In our tests on 28 metals, its plasma frequencies missed the measured ones by 13% in the median and were mostly too high, most of all in the magnets Fe and FeSn, at 1.7 and 2.6 times the measured."}, "notes": ["BoltzTraP2 interpolated the bands from 144 irreducible k-points. The sums over the Fermi surface are at 300 K, without spin–orbit coupling. The plasma frequency is Drude's, unscreened. All electrons are taken to have one mean free path λ, which isn't calculated. Correlations that make electrons heavier are left out."], "values": {"plasma_frequency_eV": 4.25, "rms_fermi_velocity_1e5_m_per_s": 5.9, "resistivity_times_mean_free_path_1e-16_ohm_m2": 18.0, "lowest_plasma_frequency_eV": 1.53, "highest_plasma_frequency_eV": 5.09, "resistivity_times_mean_free_path_along_best_axis_1e-16_ohm_m2": 12.6, "resistivity_times_mean_free_path_along_worst_axis_1e-16_ohm_m2": 122}, "structure": {"cell": {"a": 3.137, "c": 13.121}, "sites": [["Ta", "2g", 0, 0, 0.3539], ["Ta", "2h", "1/3", "2/3", 0.1668], ["Al", "1a", 0, 0, 0], ["Si", "1d", "1/3", "2/3", 0.5], ["C", "2i", "2/3", "1/3", 0.2595]], "relaxed_in": "r²SCAN", "starting_structure": "a calculated one from the Open Quantum Materials Database"}, "ground_state": {"method": "r²SCAN", "program": "dft", "energy_above_hull_meV_per_atom": 65, "magnetic_order": "none"}, "notes_on_the_results": {"notes": ["The plasma frequency is 5.09 eV in the ab plane and 1.53 along c, with a root mean square of 4.25. On their own k-mesh, these sums have 0.28 states per eV and atom at the Fermi level.", "The resistivity times λ is 12.6 × 10⁻¹⁶ Ω m² in the ab plane and 122 along c, with a harmonic mean of 18.0."]}, "run_times": {"this_property": ["r²SCAN single point with band energies, 2 runs (8 atoms, 441 k-points): 14 s (bands at 144 k-points) and 15 s (bands at 81 k-points) on 4 vCPUs (AMD EPYC).", "r²SCAN single point with band energies (8 atoms, 441 k-points, bands at 320 k-points): 12 s on 16 vCPUs (AMD EPYC).", "BoltzTraP2, band interpolation and Boltzmann transport, 2 runs (8 atoms, 7 bands): 6 s (81 irreducible k-points) and 6 s (144 irreducible k-points) on 4 vCPUs (AMD EPYC).", "Together these used 5.9 vCPU-minutes."]}}